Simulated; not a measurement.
{"formula": "BaBeH4", "space_group": "P4_2/nmc", "property": "relaxed structure and formation energy", "method": {"name": "r²SCAN", "program": "dft", "known_error": "On compounds other than oxides and halides in our tests, it missed measured formation enthalpies by 0.06 eV per atom and volumes by 1.6% on average. Its competing phases and elements may have used any of our builds. Put on one zero, their energies agreed within 0.13 meV per atom in nine of ten, but about one magnetic run in fifty ended in another state."}, "notes": ["A learned potential took the relaxation's first steps, and DFT finished it. No distortion of lower symmetry was looked for, except any that an order of spins or orbitals brings, so the crystal may be unstable against one.", "The hull is built from a list of measured and predicted phases of these elements, in the same method. Most of those were relaxed by a learned potential and then loosely by DFT, which in a few left the potential's cell as it was.", "The formation energy leaves out zero-point energy, which matters with so much hydrogen.", "The formation energy is relative to bcc Ba, hcp Be and H₂ molecules.", "The gap in r²SCAN is typically 20 to 30% too narrow, by our tests."], "structure": {"origin_choice": 2, "cell": {"a": 4.811, "c": 6.664}, "sites": [["Ba", "2a", 0.75, 0.25, 0.75], ["Be", "2b", 0.75, 0.25, 0.25], ["H", "8g", 0.25, 0.5078, 0.625]], "relaxed_in": "r²SCAN", "before_relaxation": {"source": "a calculated one, made by putting other elements into a structure from the Materials Project or the Crystallography Open Database and relaxing it with the learned potential PET-OMat", "space_group": "P4_2/nmc", "origin_choice": 2, "cell": {"a": 4.789, "c": 6.707}, "sites": [["Ba", "2a", 0.75, 0.25, 0.75], ["Be", "2b", 0.75, 0.25, 0.25], ["H", "8g", 0.25, 0.5059, 0.6249]]}}, "values": {"formation_energy_eV_per_atom": -0.523, "energy_above_hull_meV_per_atom": 6, "cohesive_energy_eV_per_atom": 3.05, "band_gap_eV": 3.49, "gap_is_direct": false, "least_direct_gap_eV": 3.54, "density_g_per_cm3": 3.24, "volume_Å3_per_atom": 12.85, "magnetic_order": "none", "dimensions_of_bonding": 3, "is_polar": false, "nearest_neighbours_Å": {"Be–H": 1.43, "Ba–H": 2.76}, "neighbours": {"Ba": "12 H (4 at 2.76 and 8 at 2.83 Å)", "Be": "4 H at 1.43 Å [BeH₄ tetrahedron]", "H": "1 Be at 1.43 Å and 3 Ba (1 at 2.76 and 2 at 2.83 Å)"}, "shortest_distances_of_other_pairs_Å": {"Ba–Be": 3.33}, "lowest_mixture_of_other_formulas": [{"formula": "BaBe2H6", "space_group": "C2/c", "share_of_atoms": 0.75, "formation_energy_eV_per_atom": -0.337, "structure_is_from": "Alexandria"}, {"formula": "BaH2", "space_group": "Pnma", "share_of_atoms": 0.25, "formation_energy_eV_per_atom": -0.637, "structure_is_from": "the Materials Project"}], "energy_above_that_mixture_meV_per_atom": -111}, "notes_on_the_results": {"notes": ["Through its 12 H, Ba shares edges with 12 Ba and 6 Be. Through its 4 H, Be shares edges with 6 Ba.", "The crystal lies 6 meV per atom above another structure of this formula, one built by analogy with a form of BaBeF₄, in space group Pnma. That structure has a formation energy of −0.528 eV per atom and 12.5 Å³ per atom, and is listed with 24 atoms in its primitive cell. On its own mesh of k-points, that structure's gap is 4.1 eV in r²SCAN.", "No moments survive from a start with parallel spins.", "The band gap is indirect, from Γ to a point near k = (0.33, 0.33, 0). The least direct gap lies at a point near k = (0, 0, 0.37). Here k is in the reciprocal axes of the conventional cell."]}, "run_times": {"relaxation_and_ground_state": ["r²SCAN single point, 2 runs (12 atoms): 9 s (256 k-points) and 12 s (64 k-points, spin-polarised) on 4 vCPUs (Intel Xeon).", "r²SCAN relaxation (12 atoms, 64 k-points, 5 steps): 6 s on 16 vCPUs (AMD EPYC).", "r²SCAN single point with band energies, 4 runs (12 atoms, 64 k-points): from 4 s (bands at 4 k-points) to 7 s (bands at 6 k-points) on 4 vCPUs (Intel Xeon), summing to 22 s.", "Together these used 4.5 vCPU-minutes."]}}